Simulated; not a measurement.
{"material": "amorphous SiO₂/largely crystalline HfO₂ with an oxide layer of Sn, at 10.9×10¹⁴ cations/cm²", "family": "thinner and thicker dipole layers between amorphous silica and largely crystalline hafnia", "design": {"dopant": "Sn", "codopant": null, "share": 50, "cations": 12}, "added_cations_1e14_per_cm2": {"Sn": 10.88}, "method": "Learned potentials made this structure. NEP89 quenched the two films, and PET-MAD relaxed them, and then, with every mass set to 25 u, melted the middle of the stack at 5000 K, held it at 3200 K for 4.5 ps, cooled it to 1400 K in 9 ps and then to 100 K, and relaxed it. r²SCAN at 500 eV (PAW, Γ point, dipole correction) then relaxed it for up to 12 steps, towards 0.12 eV/Å. Atoms tagged 0 stayed where the potentials put them, and those tagged 2 moved as one body. The undoped stacks' and crystalline oxides' values were calculated beforehand in the DFT code, with the same PAW files. A threshold shift is the vacuum step of a blank, which is the same stack with a layer of HfO₂, less this stack's. The blank's layer has as many cations as this one. What HSE06 adds to the blank is taken from a blank with eight. No cell was tested for whether bonds still join the silica to the hafnia.", "check_against_measurements": "At this dose the method failed its check. With La, Al and Y, mean shifts from the blank were 0.37 V off, where predicting no shift gives 0.29, though the three came out in the measured order. From the stack with no layer, which wasn't the check's zero, they were 0.20 V off. The measured values were interpolated or scaled from other doses, and the other elements and quantities are unchecked at this one. No measured shift was compared for Sn.", "limits": "There is no silicon channel, gate metal or fixed charge, and the layer was put at the interface by hand. The potentials have no explicit long-range electrostatics. PET-MAD's energies favour large dipoles more than r²SCAN's do, so it probably exaggerates differences between layers. The slab's free faces can set its gap. The melt's height is fixed by an assumed volume for each oxide, which the added thickness mostly repeats.", "note": "This is one small glass. Its step scatters from glass to glass by 0.6 to 1.2 V, depending on the layer, so only the mean of many is a prediction. A state's shares are as the DFT code divides it among the atoms, and another division would give other shares.", "zero_of_the_shifts": "The blank only adds HfO₂ to HfO₂, which should shift nothing, yet its vacuum step lies 0.41 ± 0.05 V from that of the stack with no layer, for an unknown cause. So the zero of these shifts is unsure by about that much, and those from the blank were mostly more negative than the measured ones.", "threshold_shift_of_all_cells_V": {"mean": 0.073, "standard_error": 0.07, "cells": 122, "mean_from_the_stack_with_no_layer": 0.473}, "r2SCAN": {"vacuum_step_hafnia_less_silica_eV": -1.67, "slab_gap_eV": 2.172, "highest_filled_state_shares": {"O": 0.56, "Si": 0.0, "Hf": 0.01, "Sn": 0.43}, "lowest_empty_state_shares": {"O": 0.59, "Si": 0.01, "Hf": 0.04, "Sn": 0.36}, "threshold_shift_V": 0.232, "largest_force_left_eV_per_angstrom": 0.103, "dopants": {"Sn": {"effective_coordination_number": 4.75, "oxygen_bond_angstrom": 2.04, "share_of_its_oxygens_on_Si": 0.33, "share_of_its_oxygens_on_Hf": 0.41}}, "Si_O_Si_bridges": 42, "oxygens_on_one_Si": 12, "O_O_bonds": 1}, "structure_from_the_learned_potentials": {"cell_angstrom": [10.5, 10.5, 31.0], "elements": "O Si Si O O Si Si O O Si O O O O O O Si Si O O O O O Si O O O O O Si O O Si Si Si O O O O O Si O Si O O Si O Si O O O O O O Si Si Si O Si O Si O O O O O Si Si Si O O O O O Hf O O O O O Hf O Hf O Hf O O O O Hf O O O O O Hf O Hf Hf O Hf O O Hf Hf O O O O Hf O O Hf O O Hf Hf O Hf Hf O Hf Hf O O O Hf O O O O Hf O Hf O O Hf Hf O O O O O O Sn O O O O O O Sn Sn O Sn O O O Sn O O O Sn O O O O O Sn O Sn O O O Sn Sn O O Sn Sn", "tags": "100010010110110111110011000011111010011100101100100110011100101100100111222212212121221211222221122221211212112212211212111111212112211222111111111111111111111111111111111111111111", "positions_angstrom": [[0.631, 3.934, 12.204], [0.858, 0.258, 6.669], [0.683, 7.931, 6.322], [0.767, 7.976, 7.952], [7.278, 10.264, 11.871], [5.648, 7.048, 6.576], [1.409, 3.101, 6.734], [7.254, 5.207, 11.474], [6.904, 7.275, 5.524], [5.096, 2.709, 13.175], [3.722, 1.943, 12.81], [8.52, 2.298, 8.197], [5.682, 3.197, 11.692], [4.857, 0.333, 11.155], [2.857, 6.079, 8.041], [2.559, 10.118, 12.391], [1.139, 5.799, 15.531], [6.878, 3.789, 10.831], [2.688, 5.891, 15.09], [1.989, 8.819, 10.187], [10.346, 3.455, 6.476], [1.143, 9.414, 5.788], [8.935, 3.177, 13.455], [1.889, 8.738, 11.829], [4.306, 6.373, 5.92], [8.108, 4.556, 6.975], [7.948, 8.412, 7.608], [8.141, 2.042, 5.724], [0.411, 8.493, 12.366], [9.311, 2.667, 9.655], [9.651, 6.05, 11.61], [1.287, 5.927, 10.273], [4.268, 7.046, 11.789], [8.178, 8.204, 5.988], [5.956, 9.671, 11.091], [1.36, 10.481, 8.192], [1.685, 6.778, 5.794], [2.645, 1.373, 10.435], [6.424, 9.489, 9.575], [2.829, 7.53, 12.342], [8.206, 0.493, 6.277], [6.148, 6.028, 7.724], [0.188, 4.99, 11.029], [6.993, 0.261, 7.372], [9.589, 0.373, 12.789], [3.425, 0.799, 11.726], [1.627, 2.932, 8.322], [8.802, 3.104, 6.8], [9.969, 9.485, 9.765], [5.395, 8.51, 7.305], [6.852, 3.969, 9.226], [9.836, 4.207, 9.813], [3.988, 6.213, 10.403], [9.749, 0.4, 6.792], [2.838, 5.842, 6.447], [1.773, 2.561, 9.856], [8.239, 6.372, 10.895], [7.932, 7.863, 11.37], [6.639, 9.308, 8.041], [1.596, 1.596, 6.101], [0.008, 3.483, 13.726], [2.412, 4.269, 6.162], [5.228, 8.324, 11.552], [8.084, 2.54, 10.849], [9.667, 7.594, 5.798], [8.064, 9.692, 5.283], [2.734, 5.518, 9.635], [0.899, 9.18, 9.043], [7.376, 5.182, 8.293], [8.197, 6.195, 9.27], [0.724, 2.212, 14.48], [2.686, 3.931, 10.16], [4.606, 6.577, 23.906], [4.275, 8.326, 25.717], [3.127, 10.077, 25.291], [7.084, 4.827, 25.671], [4.428, 5.421, 18.176], [9.528, 8.33, 25.714], [7.127, 10.08, 23.711], [8.505, 4.731, 21.814], [0.463, 1.327, 24.184], [8.678, 10.028, 19.843], [5.72, 4.826, 24.192], [8.48, 8.39, 21.758], [3.13, 3.076, 25.288], [1.832, 4.832, 25.667], [6.881, 10.302, 16.044], [7.133, 6.571, 23.709], [3.287, 8.336, 21.984], [7.416, 10.143, 21.581], [4.603, 3.077, 23.898], [4.601, 10.08, 23.906], [9.854, 6.58, 23.901], [1.831, 1.327, 25.657], [9.528, 4.832, 25.717], [2.123, 10.116, 21.634], [6.096, 6.674, 19.937], [8.383, 6.577, 25.294], [5.718, 1.329, 24.196], [9.526, 1.323, 25.712], [8.381, 3.078, 25.299], [6.019, 10.064, 20.183], [1.878, 3.081, 23.705], [2.156, 3.088, 21.584], [4.737, 4.734, 20.276], [7.133, 3.078, 23.713], [9.819, 8.447, 18.206], [9.854, 3.081, 23.909], [0.767, 1.362, 22.003], [10.108, 1.33, 20.133], [9.847, 10.077, 23.896], [7.086, 8.327, 25.663], [8.168, 9.884, 17.712], [1.878, 10.074, 23.704], [1.882, 6.577, 23.704], [7.382, 3.056, 21.547], [7.44, 6.554, 21.583], [4.272, 1.332, 25.717], [4.72, 8.464, 20.527], [3.13, 6.576, 25.292], [1.225, 5.348, 17.125], [4.703, 1.32, 20.343], [2.14, 6.612, 21.626], [6.036, 3.105, 20.036], [0.761, 4.909, 22.052], [8.786, 3.152, 19.744], [0.468, 4.831, 24.19], [3.281, 1.371, 21.842], [1.834, 8.329, 25.661], [10.304, 1.102, 18.172], [0.72, 8.18, 21.955], [8.381, 10.076, 25.293], [7.084, 1.331, 25.672], [9.934, 8.4, 20.273], [5.99, 8.257, 22.074], [4.274, 4.823, 25.712], [0.467, 8.331, 24.186], [5.716, 8.328, 24.192], [9.019, 6.544, 20.214], [6.004, 1.364, 22.034], [5.984, 4.886, 21.965], [0.739, 10.05, 20.196], [3.525, 10.069, 20.189], [1.063, 6.267, 19.796], [0.049, 1.392, 16.181], [4.644, 9.942, 17.918], [7.39, 1.215, 18.083], [6.319, 1.761, 13.743], [5.0, 6.178, 12.906], [9.511, 10.069, 16.12], [1.591, 10.339, 16.152], [5.775, 1.389, 16.509], [0.49, 8.717, 16.647], [6.22, 3.251, 16.784], [6.616, 8.396, 15.099], [7.841, 5.104, 18.22], [0.754, 3.148, 20.115], [0.267, 4.798, 14.635], [2.522, 6.324, 18.249], [4.194, 0.864, 15.478], [4.568, 0.881, 18.217], [4.528, 8.253, 15.317], [8.042, 1.526, 12.826], [6.079, 6.16, 15.84], [2.363, 8.152, 17.407], [8.553, 1.368, 21.6], [0.199, 1.952, 10.116], [4.76, 3.782, 14.291], [3.512, 9.672, 16.224], [0.392, 7.241, 15.398], [6.362, 6.289, 17.818], [3.294, 4.881, 21.711], [7.049, 8.143, 17.466], [3.495, 6.849, 19.99], [4.555, 5.673, 14.718], [7.953, 3.166, 17.8], [3.551, 3.072, 20.0], [9.262, 2.881, 16.364], [10.022, 4.797, 20.375], [9.275, 9.305, 11.619]]}, "structure_after_r2SCAN": {"cell_angstrom": [10.5, 10.5, 31.0], "elements": "O Si Si O O Si Si O O Si O O O O O O Si Si O O O O O Si O O O O O Si O O Si Si Si O O O O O Si O Si O O Si O Si O O O O O O Si Si Si O Si O Si O O O O O Si Si Si O O O O O Hf O O O O O Hf O Hf O Hf O O O O Hf O O O O O Hf O Hf Hf O Hf O O Hf Hf O O O O Hf O O Hf O O Hf Hf O Hf Hf O Hf Hf O O O Hf O O O O Hf O Hf O O Hf Hf O O O O O O Sn O O O O O O Sn Sn O Sn O O O Sn O O O Sn O O O O O Sn O Sn O O O Sn Sn O O Sn Sn", "tags": "100010010110110111110011000011111010011100101100100110011100101100100111222212212121221211222221122221211212112212211212111111212112211222111111111111111111111111111111111111111111", "positions_angstrom": [[0.788, 3.907, 11.995], [0.858, 0.258, 6.669], [0.683, 7.931, 6.322], [0.767, 7.976, 7.952], [7.307, 10.3, 11.84], [5.648, 7.048, 6.576], [1.409, 3.101, 6.734], [7.317, 5.173, 11.486], [6.904, 7.275, 5.524], [5.135, 2.755, 13.157], [3.78, 1.967, 12.804], [8.52, 2.298, 8.197], [5.731, 3.178, 11.675], [4.876, 0.352, 11.126], [2.857, 6.079, 8.041], [2.615, 10.124, 12.387], [1.305, 5.598, 15.473], [6.922, 3.775, 10.818], [2.952, 5.807, 15.426], [2.002, 8.833, 10.182], [10.346, 3.455, 6.476], [1.143, 9.414, 5.788], [9.133, 3.164, 13.245], [1.927, 8.757, 11.82], [4.306, 6.373, 5.92], [8.108, 4.556, 6.975], [7.948, 8.412, 7.608], [8.141, 2.042, 5.724], [0.459, 8.498, 12.382], [9.341, 2.666, 9.626], [9.703, 6.026, 11.579], [1.313, 5.96, 10.198], [4.292, 7.069, 11.728], [8.178, 8.204, 5.988], [5.976, 9.694, 11.086], [1.36, 10.481, 8.192], [1.685, 6.778, 5.794], [2.656, 1.414, 10.463], [6.435, 9.454, 9.58], [2.866, 7.541, 12.333], [8.206, 0.493, 6.277], [6.148, 6.028, 7.724], [0.227, 5.004, 10.918], [6.993, 0.261, 7.372], [9.61, 0.304, 12.839], [3.458, 0.825, 11.728], [1.627, 2.932, 8.322], [8.802, 3.104, 6.8], [9.974, 9.483, 9.779], [5.395, 8.51, 7.305], [6.852, 3.969, 9.226], [9.851, 4.216, 9.735], [4.01, 6.302, 10.32], [9.749, 0.4, 6.792], [2.838, 5.842, 6.447], [1.796, 2.596, 9.862], [8.275, 6.351, 10.898], [7.967, 7.837, 11.393], [6.639, 9.308, 8.041], [1.596, 1.596, 6.101], [0.224, 3.362, 13.49], [2.412, 4.269, 6.162], [5.269, 8.35, 11.603], [8.114, 2.525, 10.818], [9.667, 7.594, 5.798], [8.064, 9.692, 5.283], [2.769, 5.542, 9.603], [0.899, 9.18, 9.043], [7.376, 5.182, 8.293], [8.2, 6.189, 9.275], [0.978, 2.042, 14.083], [2.752, 3.962, 10.106], [5.022, 6.498, 23.47], [4.692, 8.248, 25.281], [3.544, 9.998, 24.855], [7.501, 4.748, 25.235], [4.802, 5.295, 17.736], [9.946, 8.251, 25.278], [7.544, 10.002, 23.276], [8.923, 4.642, 21.38], [0.88, 1.249, 23.749], [9.122, 9.955, 19.444], [6.137, 4.748, 23.757], [8.893, 8.295, 21.335], [3.547, 2.998, 24.853], [2.249, 4.754, 25.231], [7.18, 10.163, 15.663], [7.55, 6.492, 23.274], [3.711, 8.243, 21.529], [7.836, 10.06, 21.146], [5.02, 2.998, 23.462], [5.018, 10.001, 23.471], [10.271, 6.502, 23.465], [2.248, 1.249, 25.221], [9.945, 4.754, 25.282], [2.543, 10.031, 21.205], [6.508, 6.54, 19.488], [8.8, 6.499, 24.858], [6.135, 1.251, 23.76], [9.943, 1.244, 25.277], [8.798, 3.0, 24.863], [6.465, 9.95, 19.724], [2.294, 3.002, 23.269], [2.575, 3.006, 21.152], [5.138, 4.646, 19.853], [7.55, 2.999, 23.277], [10.105, 8.316, 17.842], [10.27, 3.003, 23.473], [1.191, 1.282, 21.548], [10.546, 1.239, 19.695], [10.264, 9.999, 23.46], [7.504, 8.248, 25.227], [8.432, 9.722, 17.388], [2.294, 9.996, 23.268], [2.299, 6.498, 23.269], [7.812, 2.967, 21.117], [7.842, 6.462, 21.157], [4.689, 1.253, 25.281], [5.125, 8.372, 20.059], [3.547, 6.498, 24.856], [1.291, 5.174, 17.068], [5.12, 1.234, 19.91], [2.556, 6.537, 21.202], [6.467, 3.034, 19.598], [1.166, 4.836, 21.622], [9.208, 3.05, 19.319], [0.885, 4.753, 23.754], [3.705, 1.3, 21.42], [2.251, 8.251, 25.225], [10.942, 1.107, 17.765], [1.143, 8.117, 21.561], [8.798, 9.998, 24.857], [7.501, 1.253, 25.236], [10.362, 8.287, 19.887], [6.395, 8.16, 21.616], [4.691, 4.744, 25.276], [0.884, 8.252, 23.75], [6.133, 8.25, 23.757], [9.391, 6.445, 19.782], [6.422, 1.271, 21.585], [6.391, 4.808, 21.534], [1.163, 9.941, 19.767], [3.958, 10.001, 19.796], [1.433, 6.288, 19.438], [0.37, 1.216, 15.787], [4.996, 9.691, 17.565], [7.813, 1.064, 17.74], [6.423, 1.86, 13.755], [4.981, 6.056, 12.738], [9.795, 9.947, 15.839], [1.892, 10.11, 15.657], [6.067, 1.254, 16.037], [0.765, 8.581, 16.294], [6.488, 3.076, 16.512], [6.981, 8.204, 14.786], [8.282, 4.955, 17.736], [1.171, 3.097, 19.699], [0.638, 4.585, 14.461], [2.878, 6.168, 17.815], [4.472, 0.578, 15.108], [4.992, 0.65, 17.8], [4.834, 7.957, 15.056], [8.125, 1.53, 12.785], [6.512, 5.985, 15.452], [2.626, 8.049, 17.116], [8.975, 1.287, 21.177], [0.216, 1.957, 10.112], [4.78, 3.819, 14.271], [3.798, 9.438, 15.923], [0.57, 7.014, 15.185], [6.777, 6.114, 17.423], [3.702, 4.8, 21.276], [7.347, 7.994, 17.043], [3.901, 6.734, 19.535], [4.748, 5.754, 14.626], [8.275, 3.003, 17.426], [3.97, 2.977, 19.567], [9.478, 2.613, 15.922], [10.439, 4.728, 19.925], [9.309, 9.27, 11.627]]}, "run_times": ["melt and quench of 2 cells with the learned potential PET-MAD, 64 runs (180 atoms): 2,368 to 6,278 s each on 4 vCPUs (AMD EPYC, Intel Xeon).", "r²SCAN relaxation, 126 runs (180 atoms): 95 to 953 s each on 16 vCPUs (AMD EPYC, Intel Xeon).", "HSE06 single point, 4 runs (180 atoms): 495 to 912 s each on 16 vCPUs (AMD EPYC, Intel Xeon)."]}